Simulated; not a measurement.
{"formula": "Sr3La4O9", "space_group": "Cc", "property": "Pockels effect", "method": {"name": "r²SCAN perturbation theory for χ⁽²⁾, the Raman tensors, the Born charges and the vibrations at Γ, in a clamped cell at 0 K and at low optical frequency", "program": "The DFT code, with our own scripts for combining those by Veithen, Gonze and Ghosez's formula", "known_error": "In our tests on ten bulk crystals with gaps over 1.5 eV in r²SCAN, a main entry was typically 16% from the measured one and 0.6 to 1.3 times it, but three or four times off against films of AlN and GaN, and other entries were rougher."}, "notes": ["r is in Voigt's notation, with x along a, y along b and z normal to both. Symmetry gives the entries that aren't listed, and all change sign in the inverted crystal.", "Each largest value is over all polarisations of the light and directions of the field. The field's sense, which isn't given, is the one that makes r positive, and its parts' signs follow that.", "A field E changes the refractive index n by −n³rE/2.", "The electrons' and the ions' parts are given for the six largest entries only.", "The remaining notes are on the crystal's structure and ground state.", "The gap in r²SCAN is typically 20 to 30% too narrow, by our tests."], "structure": {"cell": {"a": 11.781, "b": 7.293, "c": 13.427, "beta": 115.21}, "sites": [["Sr", "4a", 0, 0.0652, 0], ["Sr", "4a", 0.0964, 0.1603, 0.276], ["Sr", "4a", 0.1809, 0.4188, 0.9453], ["La", "4a", 0.0961, 0.3593, 0.6592], ["La", "4a", 0.3056, 0.1249, 0.5674], ["La", "4a", 0.3541, 0.3124, 0.225], ["La", "4a", 0.376, 0.1292, 0.863], ["O", "4a", 0.0643, 0.1377, 0.847], ["O", "4a", 0.0927, 0.2656, 0.4725], ["O", "4a", 0.1281, 0.3467, 0.1071], ["O", "4a", 0.1983, 0.0576, 0.682], ["O", "4a", 0.2924, 0.4299, 0.8196], ["O", "4a", 0.3316, 0.1756, 0.3971], ["O", "4a", 0.3696, 0.1863, 0.0443], ["O", "4a", 0.3823, 0.4195, 0.622], ["O", "4a", 0.481, 0.0244, 0.7516]], "relaxed_in": "r²SCAN", "starting_structure": "a calculated one from the Materials Project"}, "values": {"largest_r_pm_per_V": 3.96, "largest_n3r_pm_per_V": 34.2, "largest_n3r_over_the_permittivity_along_the_field_pm_per_V": 1.27, "of_the_largest_r": {"light_polarised": "along a", "field": "at θ = 59° from z and φ = 180° from x", "electrons_part_pm_per_V": 0.37, "ions_part_pm_per_V": 3.6, "clamped_permittivity_along_the_field": 30.5, "vibrations_that_give_most": [{"frequency_cm-1": 27, "part_pm_per_V": 1.66, "kinetic_energy": "48% on La, 34% on Sr and 18% on O"}]}, "of_the_largest_n3r_over_the_permittivity": {"light_polarised": "along a", "field": "at θ = 84° from z and φ = 180° from x", "refractive_index": 2.05, "r_pm_per_V": 3.59, "electrons_part_pm_per_V": 0.44, "ions_part_pm_per_V": 3.16, "clamped_permittivity_along_the_field": 24.4, "vibrations_that_give_most": [{"frequency_cm-1": 27, "part_pm_per_V": 0.93, "kinetic_energy": "48% on La, 34% on Sr and 18% on O"}]}, "r_pm_per_V": {"r11": 3.39, "r13": -2.05, "r33": 1.53, "r31": -0.72, "r62": -0.53, "r21": -0.51, "r42": 0.26, "r23": 0.09, "r53": -0.09, "r51": -0.07}, "electrons_parts_pm_per_V": {"r11": 0.44, "r13": 0.03, "r33": 0.17, "r31": -0.05, "r62": -0.07, "r21": -0.07}, "ions_parts_pm_per_V": {"r11": 2.95, "r13": -2.08, "r33": 1.36, "r31": -0.67, "r62": -0.46, "r21": -0.43}, "refractive_indices_for_light_polarised": {"at θ = 33° from z and φ = 180° from x": 2.041, "along b": 2.052, "at θ = 57° from z and φ = 0° from x": 2.055}}, "ground_state": {"method": "r²SCAN", "program": "dft", "energy_above_hull_meV_per_atom": 38, "magnetic_order": "none"}, "notes_on_the_results": {"notes": ["The electrons' response keeps r²SCAN's own gap, which is about 4.3 eV on its k-mesh, though a mesh can miss the band edges. The cell is clamped, as above its acoustic resonances, so the part that a piezoelectric strain adds is left out.", "An assumed error of 0.06 eV/Å² in the force constants could change the largest r by about 0.75 pm/V.", "The product n³r is largest for about the same light and field as r.", "An assumed error of 0.06 eV/Å² in the force constants could change the r in the largest n³r over the permittivity by about 0.44 pm/V."]}, "run_times": {"this_property": ["r²SCAN DFPT Raman tensors and χ⁽²⁾ with their ground state (32 atoms, 18 k-points, further k-points of its own for the field's response): 2.6 min on 16 vCPUs (AMD EPYC).", "r²SCAN DFPT Γ-point phonons, permittivity and Born charges with their ground state (32 atoms, 24 k-points, further k-points of its own for the field's response): 3.4 min on 16 vCPUs (AMD EPYC).", "Together these used 97 vCPU-minutes."]}}